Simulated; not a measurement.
{"formula": "NaLuCl4", "space_group": "Pbcn", "property": "band gap under pressure", "method": {"name": "r²SCAN+rVV10, from cells of slightly less and more volume with the shape and atoms relaxed, at 0 K", "program": "dft", "known_error": "In our tests of r²SCAN on nine mostly stiff crystals without moments, the gap's dE/d ln V was on average 1.0 eV from the measured one and its dE/dP 7 meV per GPa, though a soft crystal's error per GPa can be many times that."}, "notes": ["The remaining notes are on the crystal's structure and ground state.", "The gap of a halide in r²SCAN+rVV10 is typically 25 to 35% too narrow, by our tests."], "structure": {"cell": {"a": 6.1, "b": 15.686, "c": 6.531}, "sites": [["Na", "4c", 0, 0.181, 0.25], ["Lu", "4c", 0, 0.4271, 0.25], ["Cl", "8d", 0.2371, 0.4495, 0.5766], ["Cl", "8d", 0.2437, 0.3162, 0.0969]], "relaxed_in": "r²SCAN+rVV10", "starting_structure": "a calculated one from the Materials Project"}, "values": {"gap_slope_with_pressure_meV_per_GPa": -70.1, "gap_slope_with_log_volume_eV": 1.55, "least_direct_gap_slope_with_log_volume_eV": 1.53, "hydrostatic_bulk_modulus_GPa": 22.1}, "ground_state": {"method": "r²SCAN+rVV10", "program": "dft", "energy_above_hull_meV_per_atom": 0, "band_gap_eV": 5.5, "magnetic_order": "none"}, "notes_on_the_results": {"notes": ["With 2% less and more volume (steps of 0.02 in ln V), and the shape and atoms relaxed, the pressure changes by +0.47 and −0.41 GPa, which is a bulk modulus of 22.1 GPa. Each 1% of volume changes a by 0.54%, b by 0.29% and c by 0.17%.", "The r²SCAN+rVV10 gap changes by −32 meV when squeezed and by +30 meV when stretched, so dE/d ln V is 1.55 eV and dE/dP is −70.1 meV per GPa.", "The least direct gap changes by −31 meV when squeezed and by +30 meV when stretched, so its dE/d ln V is 1.53 eV and its dE/dP is −69.4 meV per GPa."]}, "run_times": {"this_property": ["r²SCAN+rVV10 relaxation in a fixed cell, 6 runs (24 atoms, 60 k-points): from 19 s (2 steps) to 68 s (5 steps) on 16 vCPUs (Intel Xeon), summing to 4.1 min.", "r²SCAN+rVV10 single point with band energies, 3 runs (24 atoms, 18 k-points, bands at 29 k-points): 18 to 29 s each on 16 vCPUs (Intel Xeon), summing to 70 s.", "Together these used 84 vCPU-minutes."]}}